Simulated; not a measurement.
{"formula": "La3Ni7Cu2", "space_group": "R-3m", "property": "optical response and colour of a metal", "method": {"name": "r²SCAN", "program": "dft", "known_error": "In our tests on 21 metals, its reflectance near 633 nm missed the measured one by 4 percentage points in the median, but by 19 to 28 in copper, TiN and AuAl₂, and in an earlier test by 38 in VN."}, "notes": ["The spectrum is that of independent particles, without local fields or spin–orbit coupling. The free electrons' damping isn't calculated, but taken as 0.1 eV. The transitions between bands are smeared by 0.1 eV, and their lifetimes, which would smooth peaks and dips, are left out.", "A reflectance is a flat surface's at normal incidence, and the colour is that of its mirror reflection in daylight. They and ε are means over polarisations. The film is free-standing and has that mean ε, and the sunlight is AM1.5G. The sphere is far smaller than the wavelength, and a value for a range is a mean over photon energy.", "r²SCAN misplaces the f levels of La, so the transitions from or to them are unreliable.", "The lowest plasmon is taken as the first energy at which ε₁ rises through zero with an ε₂ under 2, or under 5 if that zero is sharp. The strongest peak of energy loss can lie far higher. Over 8 eV ε₁ often grazes zero, so the plasmon can be many eV wide, and another zero could have counted. Its energy hasn't been tested against measurement."], "structure": {"cell": {"a": 5.076, "c": 24.708}, "sites": [["La", "3a", 0, 0, 0], ["La", "6c", 0, 0, 0.1381], ["Ni", "3b", 0, 0, 0.5], ["Ni", "18h", 0.1655, 0.8345, 0.4145], ["Cu", "6c", 0, 0, 0.3328]], "relaxed_in": "r²SCAN", "starting_structure": "a calculated one from the Alexandria database"}, "values": {"unscreened_plasma_energy_of_free_electrons_eV": 2.9, "least_unscreened_plasma_energy_over_polarisations_eV": 2.5, "polarisation_of_plasmon_and_onset": "along c", "lowest_plasmon_eV": 10.05, "interband_onset_eV": null, "reflectance_percent": {"450 nm": 54, "550 nm": 55, "633 nm": 59, "650 nm": 59}, "permittivity_at_633_nm": {"ε1": -2.6, "ε2": 24}, "interband_ε2": {"0.5 eV": 65, "0.75 eV": 46, "1 eV": 47, "1.25 eV": 42, "1.5 eV": 33, "2 eV": 23, "3 eV": 16, "5 eV": 7.4}, "plasmonic_quality_−ε1/ε2_at_633_nm": 0.11, "colour_CIELAB": {"L*": 80, "a*": 2, "b*": 2, "C*": 3}, "sunlight_absorbed_by_an_opaque_piece_percent": 40, "daylight_through_a_10_nm_film_percent": 21, "width_of_hyperbolic_range_eV": 0.0, "absorption_of_a_small_sphere_in_water_um2_per_um3": {"400 to 700 nm": 14, "700 to 1350 nm": 3.9}, "mean_interband_ε2_from_800_to_2500_nm": 44}, "ground_state": {"method": "r²SCAN", "program": "dft", "energy_above_hull_meV_per_atom": 2, "magnetic_order": "none"}, "notes_on_the_results": {"notes": ["The free electrons' plasma energy is 2.90 eV (2.5 across c and 3.6 along c). The plasmon is given for light polarised along c, where the crystal conducts best. That polarisation's ε₁ first rises through zero at 0.75 eV, but with an ε₂ of 47 that is too damped to count as a plasmon. The lowest zero that is sharp, or has little loss, is the plasmon at 10.05 eV.", "For light polarised along c, the ε₂ of the transitions between bands is already over 1 at 0.3 eV, the lowest energy that is looked at, so no onset is given. A clear window, in which it stays under 1 just above the plasmon, is looked for only where the plasmon lies under 5 eV.", "At 633 nm, by axis, ε is 0.13 + 25i across c and −8.2 + 22i along c. Depending on the polarisation, it reflects 57% across c and 63% along c, a contrast of 6 points.", "The absorption of a small sphere of it in water has no strong, clear peak between 0.5 and 5 eV, but rises to 72 μm² per μm³ by 5 eV. The sphere's plasmon needs ε₁ near −3.5 and a small ε₂.", "From 1.01 eV to 1.56 eV, ε₁ is negative for one polarisation and positive for another, and that is the widest of several such stretches. But to count as hyperbolic it has to be larger in size than ε₂ in both, and no such range is 0.05 eV wide. Within that stretch it comes nearest at 1.12 eV, where ε is 9.3 + 43i across c and −5.3 + 47i along c."]}, "run_times": {"this_property": ["r²SCAN single point with independent-particle optics (12 atoms, 392 k-points, 228 bands, k·p interpolation between the k-points): 4.0 min on 4 vCPUs (AMD EPYC)."]}}